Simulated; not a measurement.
{"title": "First ligand exchange, on β-Si₃N₄(0001) with 6.0 NH₂ and 6.0 NH per nm²: Cu(dmap)₂ binds at N–H and loses dmap as Hdmap", "sort": "first ligand exchange", "process": "Steps of this sort occur in a precursor's half-cycle of atomic layer deposition. These molecules and this surface are one of many combinations that were calculated for comparison, and need not be a working process.", "equation": "N–H* + Cu(dmap)₂ → N–Cu(dmap)* + Hdmap", "notation": "A star marks what is bound to the surface. dmap is 1-dimethylamino-2-propoxo.", "surface": "β-Si₃N₄(0001) with 6.0 NH₂ and 6.0 NH per nm²", "molecules": ["Cu(dmap)₂, bis(1-dimethylamino-2-propoxo)copper", "Hdmap, 1-dimethylamino-2-propanol"], "series": [{"series": "on several surfaces: Cu(dmap)₂ binds at X–H and loses dmap as Hdmap", "what_changes": "the surface", "here": "β-Si₃N₄(0001) with 6.0 NH₂ and 6.0 NH per nm²"}, {"series": "on β-Si₃N₄(0001) with 6.0 NH₂ and 6.0 NH per nm²: CuL₂ binds at N–H and loses L as HL", "what_changes": "the ligand L", "here": "dmap"}], "method": {"slab": "The slab was cut from the bulk crystal, with five atomic planes. Its lowest layers are held at the bulk's places, and their cut bonds are capped with H. Its top was annealed with the learned potential PET-MAD-S 1.6, and r²SCAN+rVV10 then chose among several forms. The cell has r²SCAN+rVV10's own lattice constants. The crystal's own narrow channels run straight through the slab, to its held back. For this record DFT relaxed all but the 60 held atoms of the slab's 159 (Si₄₅N₆₉H₄₅), in a periodic cell of 13.16 by 13.16 Å at 120° (1.50 nm²) that is 27.5 Å high.", "dft": "Plane-wave PAW DFT in our DFT code, with a cutoff of 540 eV (around which the plane waves fade out), the Γ point alone, Gaussian smearing of 0.01 eV and a dipole correction. Each gas is one molecule in a box, at the same cutoff. Structures were converged on r²SCAN+rVV10's own forces, to 0.03 eV/Å unless a doubt says otherwise, by our optimiser, in which a learned potential only chooses the next point. Each energy is then a single point with a search for lower electronic states, magnetic ones included. The values in HSE06-D3(BJ), rev-vdW-DF2 and RPBE are such single points on r²SCAN+rVV10's structures, and not those methods' own minima or saddles. RPBE has no dispersion term, so can put a state that dispersion binds, as it does a large adsorbed molecule, far too high.", "search": "Paths were searched with the potential PET-MAD (PET-MAD-S 1.6, learned from r²SCAN without spin), with D3(BJ) added. From 18 choices of reacting atoms it relaxed 205 poses with the bonds half made, tried to climb from 32 of them to saddles, and drove the bonds from 20 other starts, and found 18 paths, repeats included. The choices were of these sorts: at an NH₂ bonded to one Si, with that group's own hydrogen; at an NH bonded to two Si, with that group's own hydrogen; at an NH₂ bonded to one Si, with the proton of a neighbour, an NH bonded to two Si; at an NH bonded to two Si, with the proton of a neighbour, an NH₂ bonded to one Si; at an NH bonded to two Si, with that group's own hydrogen, from a start that also touches an NH₂ bonded to one Si; at an NH₂ bonded to one Si, with that group's own hydrogen, from a start that also touches an NH bonded to two Si; at an NH₂ bonded to one Si, with that group's own hydrogen, from a start that also touches an NH₂ bonded to one Si. A second learned potential made 172 further searches for saddles and relaxed 200 poses of the adsorbed gas. 6 of the lowest paths were then tried in DFT. The record gives one that runs downhill from the gas if there is one, and otherwise the lowest, preferring those without side reactions. Each saddle has a negative curvature in DFT, and was followed down on both sides. A lower path, or another reaction altogether, may exist. Any barrier between the gas and the path's start wasn't searched for in DFT.", "clusters": "A value “on a cluster” is the slab's in HSE06-D3(BJ), plus the named method's less HSE06-D3(BJ)'s on C10H33CuN5O2Si2, which is cut from each structure around the reacting atoms, with H on its 5 cut bonds. A gas is its own cluster. Those runs are our DFT code's, all-electron and scalar-relativistic, with the functionals in x2c-TZVPPall with added diffuse functions, and with no counterpoise correction. Whatever the cluster leaves out, such as most of a molecule's binding by dispersion, stays the hybrid's. As a test of the cut, the change from r²SCAN+rVV10 to HSE06-D3(BJ) in the barrier differs by 0.04 eV between cluster and slab, or 4% of that value.", "zero_point_terms": "They are harmonic, from the vibrations of 17 atoms at and around the reacting bonds, with all the others held. Each is for r²SCAN+rVV10's own states, and needn't suit a method whose value is between others. None is given for a value whose free molecule isn't wholly among those atoms.", "warnings": "The optimiser's points go through the program's interface for dynamics, which can warn of a trajectory's energy whenever the search jumps to an unrelated structure. A real change of electronic state at a given structure shows against its single point, and is then listed as a doubt."}, "known_errors": ["This sort of step missed our check against measurements. Against 4 measured apparent activation energies, of silanes with silica's OH and of water with Al–CH₃, with zero-point terms added, r²SCAN+rVV10 was off by 0.27 eV on average (31% of their mean size), and too low in 2. On the same structures the error was 0.26 eV (30%) in HSE06-D3(BJ), 0.28 eV (33%) in rev-vdW-DF2, 0.48 eV (56%) in RPBE. Of 5 differences over 0.3 eV between those cases, r²SCAN+rVV10 had the right sign in 3, and was off by 0.45 eV (55%) on average. One reference was measured in supercritical CO₂, and one is our slope through two measured rates. No barrier of a metal precursor, or on a nitride, was checked. As a rough test of energies, one molecule's ligand exchanges in r²SCAN+rVV10 released this share of a whole cycle's measured heat, which includes the film's condensation: 72% for Al₂O₃.", "In 97 random steps of this kind, searched with one potential, a second search with twice the tries found a path more than 0.1 eV lower, or one with no barrier, in 16, where barriers averaged 0.9 eV. Three slower ones hadn't ended, and neither search can find a mechanism that wasn't among its routes.", "On our structures, mostly of non-metals, VASP's single points repeated 133 of r²SCAN+rVV10's barriers to 0.008 eV on average (1% of their mean size), and 159 reaction energies to 0.012 eV (1%). A finer k-mesh moved such values by under 0.01 eV on average (under 1%), and by 0.17 eV at most.", "Energies are electronic ones, extrapolated to no smearing, with no zero-point, thermal or entropy terms and no spin–orbit coupling. They hold for this slab and coverage, and the slab's size wasn't varied for this case."], "reacting_bonds": {"site_and_mechanism": "at an NH₂ bonded to one Si, with that group's own hydrogen, from a start that also touches an NH₂ bonded to one Si (as the search began, since a pair that it drew together doesn't meet on the path)", "bonds_to_form": ["H147–O180", "Cu160–N143"], "bonds_to_break": ["N143–H147"], "pairs_that_the_search_drew_together": ["Cu160–N134"], "bonds_free_to_break_or_stay": ["Cu160–O180", "Cu160–N184"]}, "outcome": "One saddle was found on the path. The path's largest rise is from the adsorbed complex to the products apart.", "values": [{"quantity": "barrier", "definition": "The energy of the saddle less that of the adsorbed complex. The path itself starts 0.15 eV above the latter, and no barrier between those two was calculated.", "eV": {"r²SCAN+rVV10": 0.96, "HSE06-D3(BJ)": 0.91, "rev-vdW-DF2": 0.98, "RPBE": 1.44, "ωB97M-V on a cluster": 0.98}, "agreement": "The slab's 3 methods with dispersion span 0.07 eV, or 7% of r²SCAN+rVV10's value.", "zero_point_term_to_add_eV": {"r²SCAN+rVV10": -0.12}}, {"quantity": "saddle's energy from the gas", "definition": "The energy of the saddle less that of the reactants apart. It's negative where the saddle lies below the gas's level.", "eV": {"r²SCAN+rVV10": 0.03, "HSE06-D3(BJ)": -0.06, "rev-vdW-DF2": 0.21, "RPBE": 1.98, "ωB97M-V on a cluster": 0.0}, "agreement": "The slab's 3 methods with dispersion disagree on the sign, and span 0.27 eV."}, {"quantity": "reverse barrier", "definition": "The energy of the saddle less that of the path's end.", "eV": {"r²SCAN+rVV10": 0.05, "HSE06-D3(BJ)": 0.07, "rev-vdW-DF2": 0.06, "RPBE": 0.09, "ωB97M-V on a cluster": 0.14}, "agreement": "The slab's 3 methods with dispersion span 0.02 eV.", "zero_point_term_to_add_eV": {"r²SCAN+rVV10": -0.1}}, {"quantity": "largest rise", "definition": "Each method's own largest rise from one state to a later one, between the reactants and the products, among the states that it calculated. In r²SCAN+rVV10 it's from the adsorbed complex to the products apart.", "eV": {"r²SCAN+rVV10": 1.48, "HSE06-D3(BJ)": 1.42, "rev-vdW-DF2": 1.19, "RPBE": 1.98, "ωB97M-V on a cluster": 1.55}, "agreement": "The slab's 3 methods with dispersion span 0.29 eV, or 20% of r²SCAN+rVV10's value."}, {"quantity": "adsorption energy", "definition": "The energy of the adsorbed complex less that of the reactants apart. It's negative where the gas binds, before it reacts. Only places near the reacting sites were searched.", "eV": {"r²SCAN+rVV10": -0.93, "HSE06-D3(BJ)": -0.97, "rev-vdW-DF2": -0.77, "RPBE": 0.53, "ωB97M-V on a cluster": -0.98}, "agreement": "The slab's 3 methods with dispersion agree on the sign, and span 0.20 eV, or 22% of r²SCAN+rVV10's value. RPBE, without dispersion, has the opposite sign to r²SCAN+rVV10."}, {"quantity": "reaction energy", "definition": "The energy of the products apart less that of the reactants apart. It's negative where the step releases energy. The surface after was relaxed from this path's end, and may not be in its lowest form.", "eV": {"r²SCAN+rVV10": 0.56, "HSE06-D3(BJ)": 0.45, "rev-vdW-DF2": 0.42, "RPBE": 0.7, "ωB97M-V on a cluster": 0.58}, "agreement": "The slab's 3 methods with dispersion agree on the sign, and span 0.14 eV, or 25% of r²SCAN+rVV10's value. RPBE, without dispersion, has the same sign as r²SCAN+rVV10."}, {"quantity": "reaction energy to the lowest product found", "definition": "The same equation's energy, to the lowest product of a separate search over sites and conformers, which a learned potential proposed and DFT relaxed. No path to that product was calculated. This case's series take this value. Its route or site, before it relaxed: at an NH bonded to two Si, with that group's own hydrogen. In it N97 is bonded to Si86, Si70 and Cu160; Cu160 is bonded to O161, N97, N144 and N152.", "eV": {"r²SCAN+rVV10": 0.07, "HSE06-D3(BJ)": -0.21, "rev-vdW-DF2": 0.09, "RPBE": 0.66}, "agreement": "The slab's 3 methods with dispersion disagree on the sign, and span 0.30 eV. RPBE, without dispersion, has the same sign as r²SCAN+rVV10."}, {"quantity": "reaction energy before anything leaves", "definition": "The energy of the path's end less that of the reactants apart.", "eV": {"r²SCAN+rVV10": -0.02, "HSE06-D3(BJ)": -0.13, "rev-vdW-DF2": 0.15, "RPBE": 1.89, "ωB97M-V on a cluster": -0.14}, "agreement": "The slab's 3 methods with dispersion disagree on the sign, and span 0.28 eV."}, {"quantity": "desorption energy of what leaves", "definition": "The energy of the products apart less that of the path's end. It includes the surface's relaxation afterwards, and no barrier to it was searched for.", "eV": {"r²SCAN+rVV10": 0.57, "HSE06-D3(BJ)": 0.58, "rev-vdW-DF2": 0.27, "RPBE": -1.18, "ωB97M-V on a cluster": 0.72}, "agreement": "The slab's 3 methods with dispersion agree on the sign, and span 0.31 eV, or 54% of r²SCAN+rVV10's value. RPBE, without dispersion, has the opposite sign to r²SCAN+rVV10."}], "rate_constants": {"about": "log₁₀ of rates in s⁻¹ over one saddle at one site, by harmonic transition-state theory. Each takes its method's energies, and r²SCAN+rVV10's quantum vibrations of the atoms that the zero-point terms cover, with those under 50 cm⁻¹ raised to that. The spread is that of the methods with dispersion. It isn't the whole error, since tunnelling, other paths, anharmonic motion and the other atoms' entropy are left out. None is given where a barrier is too low for the theory, or from a molecule that the method binds by under 3kT. They haven't been checked against measurements, and aren't rates of growth or etching.", "tables": [{"of": "From the adsorbed complex over the saddle. The molecule can desorb instead, so this doesn't rank gases by how readily they react. The products lie above this saddle, so the whole step can be far slower.", "rates": [{"celsius": 100, "log10_per_second": {"r²SCAN+rVV10": 1.3, "HSE06-D3(BJ)": 2.0, "rev-vdW-DF2": 1.0, "RPBE": null, "ωB97M-V on a cluster": 1.0}, "spread_in_decades": 1.0}, {"celsius": 200, "log10_per_second": {"r²SCAN+rVV10": 3.7, "HSE06-D3(BJ)": 4.3, "rev-vdW-DF2": 3.5, "RPBE": null, "ωB97M-V on a cluster": 3.5}, "spread_in_decades": 0.8}, {"celsius": 300, "log10_per_second": {"r²SCAN+rVV10": 5.3, "HSE06-D3(BJ)": 5.7, "rev-vdW-DF2": 5.1, "RPBE": null, "ωB97M-V on a cluster": 5.1}, "spread_in_decades": 0.6}, {"celsius": 400, "log10_per_second": {"r²SCAN+rVV10": 6.4, "HSE06-D3(BJ)": 6.8, "rev-vdW-DF2": 6.2, "RPBE": null, "ωB97M-V on a cluster": 6.2}, "spread_in_decades": 0.6}]}]}, "states": {"about": "All of these are r²SCAN+rVV10's, unless a key names another method. An atom's number is its place in the cell, and a bonded neighbour is any atom within about 1.3 times the sum of the covalent radii, which at a saddle can be a mere contact. Energies count from the surface before the step, with any arriving gas far away. An imaginary wavenumber is from DFT's curvature along a direction that the optimiser's model gave, so its size is a lower limit. Stiff vibrations are the harmonic ones above 1300 cm⁻¹, of the atoms around the reacting bonds alone. Atoms' moments are Hirshfeld's. A slab's gap and edges are those of the whole thin slab at its k-points, surface states and underside included, so they aren't the material's own. Where a molecule has no bound empty level, its LUMO is a state of its box. The dipole is the whole cell's, and is positive where its positive end is on top.", "in_order": [{"state": "the surface before the step", "is": "a minimum", "lengths_Å": {"N143–H147": 1.01}, "stiff_vibrations_per_cm": [1534, 1538, 3523, 3525, 3624, 3625], "bonded_neighbours_Å": {"N134": "H140 1.01, H137 1.01, Si86 1.73", "N143": "H149 1.01, H147 1.01, Si89 1.73", "H147": "N143 1.01"}, "bader_charges_e": {"N134": -1.57, "N143": -1.57, "H147": 0.36}, "gap_eV": {"r²SCAN+rVV10": 3.73, "HSE06-D3(BJ)": 4.21}, "band_edges_from_the_vacuum_eV": {"r²SCAN+rVV10": {"highest_filled": -4.25, "lowest_empty": -0.52}, "HSE06-D3(BJ)": {"highest_filled": -4.84, "lowest_empty": -0.63}}, "dipole_e_Å": 0.76}, {"state": "the arriving gas", "is": "a molecule of CuC₁₀H₂₄N₂O₂", "lengths_Å": {"Cu160–O180": 1.87, "Cu160–N184": 2.05}, "bonded_neighbours_Å": {"Cu160": "O161 1.87, O180 1.87, N184 2.05, N165 2.05", "O180": "C181 1.39, Cu160 1.87", "N184": "C185 1.46, C186 1.47, C183 1.48, Cu160 2.05"}, "bader_charges_e": {"Cu160": 1.05, "O180": -1.16, "N184": -1.04}, "moments_muB": {"molecule": 1.0, "Cu160": 0.59}, "homo_lumo_gap_eV": {"r²SCAN+rVV10": 1.77, "HSE06-D3(BJ)": 3.87}}, {"state": "the adsorbed complex", "is": "a minimum off the path, the lowest that was found with the gas whole, which may lie at another site", "energy_eV": -0.93, "lengths_Å": {"Cu160–O180": 1.88, "Cu160–N184": 2.03, "Cu160–H137": 2.6, "H175–H150": 2.05}, "stiff_vibrations_per_cm": [1537, 1546, 3459, 3513, 3594, 3616], "bonded_neighbours_Å": {"H137": "N134 1.02", "H150": "N144 1.01", "Cu160": "O161 1.88, O180 1.88, N184 2.03, N165 2.04", "H175": "C166 1.09", "O180": "C181 1.40, Cu160 1.88", "N184": "C185 1.47, C186 1.47, C183 1.48, Cu160 2.03"}, "bader_charges_e": {"H137": 0.39, "H150": 0.4, "Cu160": 1.06, "H175": 0.02, "O180": -1.17, "N184": -1.05, "sum over the atoms from the gas": -0.01}, "moments_muB": {"cell": 1.0, "Cu160": 0.59}, "gap_eV": {"r²SCAN+rVV10": 1.75, "HSE06-D3(BJ)": 3.45}, "dipole_e_Å": 0.87}, {"state": "the path's start", "is": "a minimum", "energy_eV": -0.78, "lengths_Å": {"H147–O180": 2.56, "Cu160–N143": 2.1, "N143–H147": 1.02, "Cu160–N134": 4.38, "Cu160–O180": 1.9, "Cu160–N184": 2.43}}, {"state": "the saddle", "is": "a saddle", "energy_eV": 0.03, "lengths_Å": {"H147–O180": 1.15, "Cu160–N143": 2.01, "N143–H147": 1.39, "Cu160–N134": 4.25, "Cu160–O180": 2.04, "Cu160–N184": 2.57}, "angles_deg": {"N143–H147–O180": 143, "Cu160–O180–H147": 72, "H147–N143–Cu160": 70, "O180–Cu160–N143": 73, "N184–Cu160–N143": 106}, "imaginary_wavenumber_per_cm": 735, "stiff_vibrations_per_cm": [1477, 1598, 1704, 3304, 3397, 3572], "bonded_neighbours_Å": {"N134": "H137 1.01, H140 1.02, Si86 1.71", "N143": "H149 1.03, Si89 1.73, Cu160 2.01", "H147": "O180 1.15", "Cu160": "O161 1.88, O180 2.04, N143 2.01, N165 2.10", "O180": "H147 1.15, C181 1.42, Cu160 2.04", "N184": "C186 1.46, C185 1.46, C183 1.47"}, "bader_charges_e": {"N134": -1.64, "N143": -1.68, "H147": 0.57, "Cu160": 1.06, "O180": -1.16, "N184": -1.05}, "moments_muB": {"cell": 1.0, "Cu160": 0.6, "N143": 0.11, "O161": 0.11}, "gap_eV": {"r²SCAN+rVV10": 1.39, "HSE06-D3(BJ)": 2.91}, "dipole_e_Å": 1.26}, {"state": "the path's end", "is": "a minimum", "energy_eV": -0.02, "lengths_Å": {"H147–O180": 1.0, "Cu160–N143": 1.94, "N143–H147": 1.78, "Cu160–N134": 4.29, "Cu160–O180": 2.17, "Cu160–N184": 2.66}, "stiff_vibrations_per_cm": [1501, 1595, 3012, 3282, 3399, 3578], "bonded_neighbours_Å": {"N134": "H137 1.01, H140 1.02, Si86 1.71", "N143": "H149 1.03, Si89 1.72, Cu160 1.94", "H147": "O180 1.00", "Cu160": "O161 1.89, O180 2.17, N143 1.94, N165 2.09", "O180": "H147 1.00, C181 1.44, Cu160 2.17", "N184": "C186 1.46, C185 1.46, C183 1.46"}, "bader_charges_e": {"N134": -1.64, "N143": -1.7, "H147": 0.61, "Cu160": 1.05, "O180": -1.16, "N184": -1.05}, "moments_muB": {"cell": 1.0, "Cu160": 0.6, "O161": 0.12, "N143": 0.11}, "gap_eV": {"r²SCAN+rVV10": 1.21, "HSE06-D3(BJ)": 2.71}, "dipole_e_Å": 1.36}, {"state": "the surface after the step", "is": "a minimum", "lengths_Å": {"Cu160–N143": 1.8, "Cu160–N134": 3.55}, "stiff_vibrations_per_cm": [1596, 3407, 3458, 3544], "bonded_neighbours_Å": {"N134": "H137 1.01, H140 1.02, Si86 1.72", "N143": "H149 1.02, Si89 1.73, Cu160 1.80", "Cu160": "N143 1.80, N165 2.00, O161 1.88"}, "bader_charges_e": {"N134": -1.62, "N143": -1.6, "Cu160": 0.9}, "moments_muB": {"cell": 1.0, "Cu160": 0.5, "N143": 0.24, "O161": 0.13}, "gap_eV": {"r²SCAN+rVV10": 0.95, "HSE06-D3(BJ)": 2.24}, "band_edges_from_the_vacuum_eV": {"r²SCAN+rVV10": {"highest_filled": -3.63, "lowest_empty": -2.68}, "HSE06-D3(BJ)": {"highest_filled": -4.13, "lowest_empty": -1.89}}, "dipole_e_Å": 1.27}, {"state": "the leaving gas", "is": "a molecule of C₅H₁₃NO", "lengths_Å": {"H147–O180": 0.97}, "stiff_vibrations_per_cm": [1387, 3645], "bonded_neighbours_Å": {"H147": "O180 0.97", "O180": "H147 0.97, C181 1.42", "N184": "C185 1.45, C186 1.45, C183 1.46"}, "bader_charges_e": {"H147": 0.57, "O180": -1.14, "N184": -1.05}, "homo_lumo_gap_eV": {"r²SCAN+rVV10": 5.38, "HSE06-D3(BJ)": 5.8}}]}, "structures": {"about": "Positions in Å of the reacting groups and the atoms that hold them, with the vacuum along +z. The slab is periodic in its plane, so two bonded atoms may be printed a cell apart. The minima and saddles are r²SCAN+rVV10's.", "the path's start": "Si86 1.53 9.80 13.06; Si89 3.89 11.60 13.02; N134 1.91 9.02 14.53; H137 1.77 8.02 14.57; H140 2.72 9.32 15.08; N143 4.52 12.36 14.49; H147 4.07 13.24 14.72; H149 5.48 12.65 14.28; Cu160 4.88 11.62 16.42; O161 4.41 9.82 16.03; C162 4.57 9.06 17.19; C163 4.32 7.59 16.91; C164 5.98 9.28 17.74; N165 6.25 10.74 17.81; C166 6.02 11.26 19.15; C167 7.61 11.08 17.37; H168 3.85 9.39 17.97; H169 4.97 7.24 16.11; H170 4.49 6.97 17.80; H171 3.29 7.43 16.58; H172 6.70 8.83 17.05; H173 6.12 8.82 18.72; H174 6.80 10.91 19.84; H175 5.05 10.93 19.51; H176 6.04 12.35 19.10; H177 7.77 10.68 16.37; H178 7.69 12.17 17.35; H179 8.36 10.66 18.05; O180 5.37 13.39 16.91; C181 4.41 14.14 17.56; C182 4.46 15.59 17.09; C183 3.00 13.58 17.33; N184 2.92 12.17 17.74; C185 1.86 11.44 17.05; C186 2.71 12.07 19.18; H187 4.58 14.15 18.66; H188 5.45 16.00 17.28; H189 3.72 16.21 17.62; H190 4.27 15.65 16.02; H191 2.24 14.18 17.86; H192 2.76 13.64 16.26; H193 1.86 10.40 17.38; H194 0.86 11.87 17.27; H195 2.04 11.44 15.98; H196 2.75 11.02 19.49; H197 3.49 12.62 19.71; H198 1.73 12.49 19.47", "the saddle": "Si86 1.53 9.81 13.06; Si89 3.91 11.61 13.07; N134 1.87 8.99 14.52; H137 1.73 7.98 14.50; H140 2.70 9.23 15.06; N143 4.57 12.37 14.48; H147 4.67 13.34 15.48; H149 5.55 12.50 14.21; Cu160 4.81 11.51 16.28; O161 4.35 9.70 16.02; C162 4.53 9.01 17.22; C163 4.35 7.52 17.01; C164 5.92 9.34 17.77; N165 6.10 10.81 17.78; C166 5.81 11.37 19.10; C167 7.47 11.19 17.38; H168 3.79 9.35 17.98; H169 5.05 7.17 16.24; H170 4.52 6.96 17.93; H171 3.34 7.31 16.65; H172 6.66 8.91 17.09; H173 6.09 8.93 18.77; H174 6.55 11.04 19.83; H175 4.82 11.03 19.42; H176 5.81 12.46 19.04; H177 7.68 10.78 16.39; H178 7.53 12.28 17.34; H179 8.21 10.81 18.10; O180 5.06 13.51 16.55; C181 4.09 14.18 17.34; C182 4.09 15.66 17.00; C183 2.73 13.53 17.16; N184 2.74 12.15 17.66; C185 1.75 11.31 17.00; C186 2.48 12.14 19.10; H187 4.40 14.07 18.39; H188 5.08 16.08 17.17; H189 3.36 16.20 17.61; H190 3.83 15.80 15.94; H191 1.94 14.13 17.64; H192 2.50 13.50 16.09; H193 1.83 10.29 17.37; H194 0.72 11.66 17.18; H195 1.95 11.27 15.93; H196 2.56 11.12 19.48; H197 3.21 12.76 19.62; H198 1.47 12.51 19.33", "the path's end": "Si86 1.53 9.81 13.06; Si89 3.92 11.61 13.08; N134 1.87 9.00 14.52; H137 1.74 7.99 14.51; H140 2.69 9.26 15.07; N143 4.51 12.43 14.48; H147 4.84 13.68 15.70; H149 5.48 12.65 14.20; Cu160 4.84 11.59 16.20; O161 4.33 9.78 16.00; C162 4.50 9.11 17.21; C163 4.32 7.61 17.01; C164 5.89 9.44 17.75; N165 6.08 10.91 17.74; C166 5.76 11.47 19.06; C167 7.46 11.27 17.39; H168 3.76 9.46 17.96; H169 5.01 7.25 16.25; H170 4.48 7.06 17.94; H171 3.31 7.41 16.66; H172 6.63 9.00 17.07; H173 6.06 9.03 18.75; H174 6.48 11.13 19.81; H175 4.76 11.15 19.35; H176 5.78 12.56 19.00; H177 7.69 10.86 16.40; H178 7.54 12.36 17.35; H179 8.17 10.88 18.12; O180 5.14 13.68 16.65; C181 4.12 14.35 17.42; C182 4.10 15.82 17.07; C183 2.77 13.67 17.17; N184 2.76 12.30 17.70; C185 1.79 11.45 17.02; C186 2.47 12.31 19.13; H187 4.41 14.22 18.46; H188 5.08 16.26 17.25; H189 3.36 16.35 17.67; H190 3.85 15.96 16.01; H191 1.96 14.27 17.61; H192 2.61 13.62 16.09; H193 1.85 10.44 17.41; H194 0.76 11.81 17.17; H195 2.02 11.40 15.96; H196 2.51 11.30 19.52; H197 3.19 12.93 19.67; H198 1.46 12.71 19.33"}, "run_times": ["search for the step's paths with the learned potential PET-MAD and D3(BJ) (198 atoms): 10,900 s on 16 vCPUs (Intel Xeon).", "first guesses at the step's saddles with the learned potential PET-MAD and D3(BJ) (198 atoms): 1,156 s on 16 vCPUs (Intel Xeon).", "searches for saddles and their ends with a learned potential, and not DFT, 3 runs (198 atoms): 35 to 304 s each on one shared H100.", "turning groups about their bonds, with no energies: 4 s on 4 vCPUs (AMD EPYC).", "relaxations with a learned potential, and not DFT, 2 runs (178 to 198 atoms): 29 to 57 s each on one shared H100.", "checks of the proposed structures with the learned potential PET-MAD and D3(BJ), 2 runs (198 atoms): 150 to 1,320 s each on 8 vCPUs (AMD EPYC, Intel Xeon).", "r²SCAN+rVV10 relaxation in our DFT code, with the learned potential PET-MAD choosing the steps, 10 runs (159 to 198 atoms): 39 to 621 s each on 16 vCPUs (AMD EPYC, Intel Xeon).", "r²SCAN+rVV10 single point in our DFT code, with a search for lower electronic states, 13 runs (159 to 198 atoms): 52 to 284 s each on 16 vCPUs (AMD EPYC, AMD EPYC 9755, Intel Xeon, Intel Xeon 6975P-C).", "r²SCAN+rVV10 relaxation of a molecule in our DFT code, with the learned potential PET-MAD choosing the steps (39 atoms): 295 s on 16 vCPUs (Intel Xeon).", "r²SCAN+rVV10 single point of a molecule in our DFT code, with a search for lower electronic states (39 atoms): 140 s on 16 vCPUs (Intel Xeon).", "r²SCAN+rVV10 search for saddles and their ends in our DFT code, with the learned potential PET-MAD choosing the steps (198 atoms): 7,739 s on 16 vCPUs (AMD EPYC).", "search for the lowest product with the learned potential PET-MAD and D3(BJ) (198 atoms): 963 s on 16 vCPUs (Intel Xeon).", "r²SCAN+rVV10 relaxation of a molecule in our DFT code, with the learned potential PET-MAD choosing the steps, 2 runs (20 atoms): 37 to 38 s each on 8 vCPUs (AMD EPYC).", "r²SCAN+rVV10 single point of a molecule in our DFT code, with a search for lower electronic states, 2 runs (20 atoms): 80 to 118 s each on 8 vCPUs (AMD EPYC 9755, Intel Xeon).", "rev-vdW-DF2 single point in our DFT code, with a search for lower electronic states, 2 runs (159 to 178 atoms): 59 to 162 s each on 16 vCPUs (AMD EPYC).", "RPBE single point in our DFT code, with a search for lower electronic states, 2 runs (159 to 178 atoms): 32 to 147 s each on 16 vCPUs (AMD EPYC, Intel Xeon).", "HSE06-D3(BJ) single point in our DFT code, with a search for lower electronic states (178 atoms): 15 s on one H100.", "ωB97M-V single point in our DFT code, with a search for lower electronic states (178 atoms): 46 s on one H100.", "rev-vdW-DF2 single point of a molecule in our DFT code, with a search for lower electronic states (39 atoms): 103 s on 16 vCPUs (Intel Xeon).", "RPBE single point of a molecule in our DFT code, with a search for lower electronic states (39 atoms): 66 s on 16 vCPUs (Intel Xeon).", "HSE06-D3(BJ) single point of a molecule in our DFT code, with a search for lower electronic states (39 atoms): 16 s on one H100.", "rev-vdW-DF2 single point of a molecule in our DFT code, with a search for lower electronic states (20 atoms): 35 s on 8 vCPUs (AMD EPYC).", "RPBE single point of a molecule in our DFT code, with a search for lower electronic states (20 atoms): 11 s on 8 vCPUs (AMD EPYC).", "HSE06-D3(BJ) single point of a molecule in our DFT code, with a search for lower electronic states (20 atoms): 50 s on 8 vCPUs (AMD EPYC).", "HSE06-D3(BJ) single point in our DFT code, with a search for lower electronic states (159 atoms): 16 s on one H200.", "rev-vdW-DF2 single points on 4 structures in our DFT code, with a search for lower electronic states (198 atoms): 339 s on 16 vCPUs (AMD EPYC).", "RPBE single points on 4 structures in our DFT code, with a search for lower electronic states (198 atoms): 550 s on 16 vCPUs (Intel Xeon).", "HSE06-D3(BJ) single points on 4 structures in our DFT code, with a search for lower electronic states (198 atoms): 64 s on one H100.", "r²SCAN+rVV10 force constants by finite differences in our DFT code, 6 runs (39 to 198 atoms): 469 to 3,613 s each on 16 vCPUs (AMD EPYC, Intel Xeon).", "r²SCAN+rVV10 force constants by finite differences in our DFT code (20 atoms): 190 s on 8 vCPUs (AMD EPYC).", "single points of a molecule or a capped cluster in HSE06-D3(BJ), ωB97M-V, r²SCAN+rVV10, in a triple-zeta basis, in our DFT code, 4 runs (14 to 39 atoms): 5 to 219 s each on 8 vCPUs (AMD EPYC, AMD EPYC 9755).", "single points of a molecule or a capped cluster in HSE06-D3(BJ), ωB97M-V, r²SCAN+rVV10, in a triple-zeta basis, in our DFT code, 3 runs (53 atoms): 146 to 492 s each on 16 vCPUs (AMD EPYC, AMD EPYC 9755, Intel Xeon)."]}